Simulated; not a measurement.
{"formula": "ScTaO4", "space_group": "C2/c", "property": "Seebeck coefficient against doping and temperature", "of": {"carriers": "electrons"}, "method": {"name": "Boltzmann equation at a constant relaxation time, on r²SCAN's bands with spin–orbit coupling", "program": "The DFT code and BoltzTraP2 26.3.1", "known_error": "In our only tests with gaps over 1 eV in r²SCAN, on three oxides and TiCoSb, whose gaps reach 2.2 eV, it fell short of all 14 measured coefficients, typically by a third."}, "notes": ["BoltzTraP2 interpolated the bands from 395 k-points that symmetry leaves distinct, and misses further points near the edges by about 1 meV.", "Each mass is that of one parabolic band with as many electrons and the same conductivity or Seebeck coefficient.", "The values without an axis are for grains of all orientations side by side. In so low a symmetry the axes are the conductivity's principal ones, which are found anew at each doping and temperature.", "While one sign of carrier conducts, the coefficient depends on how the relaxation time changes with energy, and not on its length. The second set of values has scattering in proportion to the density of states, which in doped crystals missed measurements by more, nearly always falling short, and sometimes had the wrong sign.", "Doping only moves the Fermi level in the static crystal's bands, which is crude at 10²¹ per cm³. Phonon drag and polarons are left out, and whether the crystal can be so doped or so heated isn't calculated.", "The remaining notes are on the crystal's structure and ground state.", "In a wide-gap oxide of Ti, V, Nb, Ta, Mo or W, the gap in r²SCAN is typically 0 to 15% below the measured edge of absorption, by our tests."], "structure": {"cell": {"a": 6.764, "b": 10.605, "c": 4.931, "beta": 131.73}, "sites": [["Sc", "4e", 0, 0.1337, 0.25], ["Ta", "4e", 0, 0.6047, 0.25], ["O", "8f", 0.1758, 0.2876, 0.67], ["O", "8f", 0.2486, 0.4665, 0.2367]], "relaxed_in": "r²SCAN", "starting_structure": "a calculated one from the Alexandria database"}, "values": {"net_doping_per_cm3": [1e+18, 1e+19, 1e+20, 1e+21], "seebeck_coefficient_microvolt_per_K": {"300 K": [-613, -415, -224, -93], "600 K": [-725, -527, -332, -161], "900 K": [-783, -585, -388, -200]}, "seebeck_coefficient_with_scattering_by_density_of_states_microvolt_per_K": {"300 K": [-550, -353, -165, -29], "600 K": [-645, -447, -252, -86], "900 K": [-706, -508, -312, -130]}, "seebeck_coefficient_by_axis_microvolt_per_K": {"best conducting": {"300 K": [-612, -414, -223, -94], "600 K": [-725, -527, -332, -162], "900 K": [-785, -587, -390, -203]}, "second": {"300 K": [-618, -421, -231, -99], "600 K": [-733, -535, -340, -165], "900 K": [-787, -589, -392, -202]}, "third": {"300 K": [-603, -405, -214, -75], "600 K": [-704, -506, -311, -140], "900 K": [-765, -567, -370, -185]}}, "conductivity_over_relaxation_time_1e18_per_ohm_m_s": {"300 K": [0.018, 0.18, 1.8, 15], "600 K": [0.015, 0.15, 1.5, 14], "900 K": [0.013, 0.13, 1.3, 12]}, "conductivity_over_relaxation_time_by_axis_1e18_per_ohm_m_s": {"best conducting": {"300 K": [0.029, 0.29, 2.8, 23], "600 K": [0.024, 0.24, 2.4, 21], "900 K": [0.02, 0.2, 2.0, 18]}, "second": {"300 K": [0.018, 0.18, 1.8, 16], "600 K": [0.016, 0.16, 1.6, 15], "900 K": [0.014, 0.14, 1.4, 13]}, "third": {"300 K": [0.0086, 0.086, 0.83, 5.9], "600 K": [0.0063, 0.063, 0.62, 5.0], "900 K": [0.0048, 0.048, 0.47, 4.1]}}, "fermi_level_above_the_conduction_band_bottom_eV": {"300 K": [-0.12, -0.06, 0.01, 0.12], "600 K": [-0.3, -0.18, -0.06, 0.09], "900 K": [-0.52, -0.34, -0.16, 0.04]}, "conductivity_mass_in_electron_masses": {"300 K": [1.5, 1.5, 1.6, 1.9], "600 K": [1.8, 1.8, 1.9, 2.1], "900 K": [2.2, 2.2, 2.2, 2.4]}, "seebeck_mass_in_electron_masses": {"300 K": [2.5, 2.5, 2.5, 3.3], "600 K": [3.0, 3.0, 3.0, 3.4], "900 K": [3.1, 3.2, 3.2, 3.2]}, "highest_power_factor_over_relaxation_time_1e10_W_per_m_K2_s": {"300 K": 13, "600 K": 35, "900 K": 47}, "doping_at_that_power_factor_per_cm3": {"300 K": 1e+21, "600 K": 1e+21, "900 K": 1e+21}, "seebeck_coefficient_at_that_power_factor_microvolt_per_K": {"300 K": -93, "600 K": -161, "900 K": -200}, "with_a_coefficient_of_at_least_100_microvolt_per_K": {"highest_power_factor_over_relaxation_time_1e10_W_per_m_K2_s": {"300 K": 13}, "doping_at_that_power_factor_per_cm3": {"300 K": 8e+20}, "seebeck_coefficient_at_that_power_factor_microvolt_per_K": {"300 K": -101}}, "gap_of_these_bands_eV": 4.26}, "ground_state": {"method": "r²SCAN", "program": "dft", "energy_above_hull_meV_per_atom": 52, "magnetic_order": "none"}, "notes_on_the_results": {"notes": ["The bands have a gap of 4.26 eV, against a gap of 4.27 eV without spin–orbit coupling.", "Within 0.3 eV of their bottom, the conduction bands have minima at a point near k = (0.08, 0.01, 0.39) (2 valleys) and at the zone-boundary point k = (0, 1, 0) (one valley, 0.11 eV higher). Here k is in the reciprocal axes of the conventional cell. Valleys with a barrier of under 15 meV between them count as one.", "The highest power factor is sought among the dopings of 10¹⁷ to 10²¹ per cm³ that give the coefficient the carriers' own sign, and leave the Fermi level within 0.5 eV of the gap. At 300, 600 and 900 K it is still rising at one of those limits. At 300 K its coefficient is under 100 μV/K in size, so the carriers' own conduction of heat would leave a poor thermoelectric.", "The remaining notes are on the crystal's structure and ground state.", "The crystal lies 52 meV per atom above another structure of this formula, one from the Materials Project in space group P2/c."]}, "run_times": {"this_property": ["r²SCAN+SOC single point with band energies, 3 runs (12 atoms, 75 k-points): from 15 s (bands at 46 k-points) to 39 s (bands at 297 k-points) on 16 vCPUs (Intel Xeon), summing to 77 s.", "BoltzTraP2, band interpolation and Boltzmann transport (12 atoms, 13 bands, 395 irreducible k-points): 13 s on 4 vCPUs (Intel Xeon).", "BoltzTraP2, band interpolation and search for valleys (12 atoms, 13 bands, 395 irreducible k-points): 6 s on 4 vCPUs (Intel Xeon).", "Together these used 22 vCPU-minutes."]}}